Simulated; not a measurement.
{"formula": "DyFeO3", "space_group": "Pnma", "property": "the electronic and static permittivities, Born charges and optical vibrations at Γ", "method": {"name": "the dielectric response, starting from the crystal as relaxed in r²SCAN0", "program": "our DFT code", "run_in": "r²SCAN, with HSE06's ε∞", "as_run": ["A magnet's response isn't set up here in r²SCAN0, so the crystal was relaxed again in r²SCAN. Its cell is then 1.1% larger, and its gap on the k-mesh is 1.70 eV."], "in_general": "Perturbation theory gives the electronic permittivity and, except in most magnets, the Born charges. Where it can't take the ground state's functional, another stands in. Harmonic vibrations give the ions' part. Against measurements, r²SCAN's electronic permittivity was typically 5% off (HSE06's 2%), at worst 31% high or 66% low, and the top frequency 3%. Across 120 crystals, r²SCAN's static permittivity was typically 4% off below 20, and 21% above. Our DFT code gives the electrons' response and force constants. A repeat uses VASP. Our own scripts take slopes where runs give only forces or Berry phases, impose symmetry and sum rules, find the modes, and apply Gonze and Lee's formulas.", "caveats": ["Our DFT code calculated the vibrations at Γ and the Born charges in r²SCAN, from the forces and the Berry phases with atoms moved, for the relaxed crystal, in its magnetic order. Perturbation theory here doesn't take that functional with spin, so the electronic permittivity is HSE06's, on the same structure. In our tests HSE06's electronic permittivity was 5% below the measured one in MnO, and 7 to 25% below PBEsol+U's in four oxides.", "Our PAW files hold the 4f electrons of Dy in the core, as those of a trivalent ion, so its 4f moments and levels are left out unless a method treats that shell by name."]}, "notes": ["A magnet's response isn't set up here in r²SCAN0, so the crystal was relaxed again in r²SCAN. Its cell is then 1.1% larger, and its gap on the k-mesh is 1.70 eV.", "Our DFT code calculated the vibrations at Γ and the Born charges in r²SCAN, from the forces and the Berry phases with atoms moved, for the relaxed crystal, in its magnetic order. Perturbation theory here doesn't take that functional with spin, so the electronic permittivity is HSE06's, on the same structure. In our tests HSE06's electronic permittivity was 5% below the measured one in MnO, and 7 to 25% below PBEsol+U's in four oxides."], "structure": {"cell": {"a": 5.559, "b": 7.571, "c": 5.25}, "sites": [["Dy", "4c", 0.0683, 0.25, 0.4813], ["Fe", "4a", 0, 0, 0], ["O", "4c", 0.4608, 0.25, 0.6107], ["O", "8d", 0.1961, 0.5571, 0.6937]], "relaxed_in": "r²SCAN0", "starting_structure": "a measured one from the Crystallography Open Database"}, "values": {"electronic_permittivity": "4.99 (in HSE06, on the structure from r²SCAN)", "static_permittivity": 28.2, "refractive_index": "2.233 (in HSE06, on the structure from r²SCAN)", "birefringence": "0.051 (in HSE06, on the structure from r²SCAN)", "lowest_optical_vibration_at_Γ_in_cm⁻¹": "78 (in r²SCAN)", "highest_vibration_at_Γ_without_the_longitudinal_shift_in_cm⁻¹": "630 (in r²SCAN)", "highest_vibration_at_Γ_with_the_longitudinal_shift_in_cm⁻¹": 682}, "notes_on_the_results": {"notes": ["Electronic permittivity ε∞, with the ions held: 5.10 along a, 4.88 along b and 4.98 along c, with a mean of 4.99. Well below the gap and above the vibrations, the mean gives a refractive index of 2.233, and the birefringence is 0.051.", "Born charges in e, as means over directions: Dy +3.87, Fe +4.31, O1 −2.74 (principal values −3.42, −2.81 and −1.99), O2 −2.72 (principal values −3.56, −2.41 and −2.19).", "Static permittivity, with the ions free and the cell held: 27.3 along a, 28.6 along b and 28.7 along c, with a mean of 28.2. Of the 23.2 that the ions add to the mean, 3.98 comes from the vibration at 235 cm⁻¹ (kinetic energy 64% Fe and 33% O), 3.62 from that at 232 cm⁻¹ (59% O and 36% Fe) and 3.20 from that at 304 cm⁻¹ (54% Fe and 44% O). The lowest vibration that adds 0.1 or more is at 108 cm⁻¹ (78% Dy and 19% Fe), and adds 0.14. The polar vibrations' mean frequency, weighted by what each adds and taken over inverse squares, is 226 cm⁻¹.", "Optical vibrations at Γ, without the longitudinal shift, run from 78 to 630 cm⁻¹, and number 57. The lowest one's kinetic energy is 80% Dy and 11% O, and the highest one's 100% O. With the field that a long polar wave brings, the highest frequency in any direction is 682 cm⁻¹, and that vibration's kinetic energy is 81% O and 15% Fe.", "For comparison, the crystal was relaxed again and calculated wholly in PBEsol, with a U of 3.5 eV on Fe. Its volume there is 0.4% smaller. That gives a mean electronic permittivity of 6.42 and a static one of 26.6, with the lowest vibration at 75 cm⁻¹."]}, "run_times": {"this_calculation": ["Our DFT code, r²SCAN single point (20 atoms, 54 k-points, spin-polarised): 40 s on 4 vCPUs (Intel Xeon).", "Our DFT code, r²SCAN single point (20 atoms, 180 k-points, spin-polarised): 24 s on 16 vCPUs (Intel Xeon).", "Our DFT code, r²SCAN relaxation (20 atoms, 54 k-points, spin-polarised, 6 steps): 9 s on 16 vCPUs (AMD EPYC).", "Our DFT code, r²SCAN single point with band energies, 2 runs (20 atoms, 180 k-points, spin-polarised): 18 s (bands at 20 k-points) and 29 s (bands at 102 k-points) on 16 vCPUs (Intel Xeon).", "Our DFT code, r²SCAN finite-difference Γ-point phonons with their ground state (20 atoms, 72 k-points, spin-polarised): 6.2 min on 16 vCPUs (AMD EPYC).", "Our DFT code, r²SCAN single point with Berry-phase polarisation, 18 runs (20 atoms, 144 k-points, spin-polarised): 71 s to 2.8 min each on 16 vCPUs, summing to 34 min.", "Our DFT code, HSE06 single point (20 atoms, 24 k-points, spin-polarised): 98 s on 16 vCPUs (AMD EPYC).", "Our DFT code, HSE06 DFPT permittivity and Born charges with their ground state (20 atoms, 24 k-points, spin-polarised): 6.9 min on 32 vCPUs (AMD EPYC).", "Our DFT code, PBEsol+U single point (20 atoms, 54 k-points, spin-polarised): 27 s on 4 vCPUs (Intel Xeon).", "Our DFT code, PBEsol+U single point (20 atoms, 180 k-points, spin-polarised): 22 s on 16 vCPUs (Intel Xeon).", "Our DFT code, PBEsol+U relaxation (20 atoms, 54 k-points, spin-polarised, 7 steps): 39 s on 16 vCPUs (Intel Xeon).", "Our DFT code, PBEsol+U single point with band energies, 2 runs (20 atoms, 180 k-points, spin-polarised): 14 s (bands at 5 k-points) and 29 s (bands at 102 k-points) on 16 vCPUs (AMD EPYC).", "Our DFT code, PBEsol+U DFPT Γ-point phonons, permittivity and Born charges with their ground state (20 atoms, 72 k-points, 288-point k-mesh for the field's response in a reduced basis, spin-polarised): 26 min on 16 vCPUs (Intel Xeon).", "Together these used 23 vCPU-hours."]}}